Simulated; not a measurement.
{"formula": "BaLa2Cr2TiO9", "space_group": "Cmmm", "property": "magnetocrystalline anisotropy and orbital moments", "method": {"name": "r²SCAN with spin–orbit coupling, in the projected form, by second variation", "program": "dft", "known_error": "On insulators with first-row d³ or high-spin d⁵ ions in our tests, it missed the measured anisotropy by up to 0.35 meV per magnetic atom. On eight of those in the DFT code, second variation missed by up to 0.13 meV, which was half of that crystal's measured value, and gave the wrong sign for one with a tiny anisotropy. r²SCAN has no unique form for spins that can tilt. On 60 random magnets with small cells, in the DFT code but with older PAW data and coarser k-meshes, the spin–orbit part in its multicollinear form, which we trust less, differed from the projected form's by a median of 21%, and had the other sign for 6. In the projected form, second variation came within 10% of self-consistent runs for 56 of the 58 of those that had both."}, "notes": ["Spin–orbit coupling is added to the collinear state by second variation. In r²SCAN the spin moments within atomic spheres are Cr ±2.29 μB. This calculation leaves out the U, so its moments and gap differ from the ground state's. Without spin–orbit coupling, and on a rough k-mesh, the gap is about 1.9 eV.", "The anisotropy is for 0 K, and includes the dipolar energy. We haven't tested the orbital moments against measurements.", "The remaining notes are on the crystal's structure and ground state.", "In our tests on oxides, the gap in r²SCAN with a U missed measured ones by 0.5 eV on average, and was about as often too wide as too narrow.", "r²SCAN+U can choose the wrong magnetic order, or give one to a crystal that really has none."], "caution": "Some of these results are doubtful; see the notes after them.", "structure": {"cell": {"a": 5.571, "b": 16.546, "c": 3.916}, "sites": [["Ba", "2a", 0, 0, 0], ["La", "4i", 0, 0.329, 0], ["Cr", "4j", 0, 0.1672, 0.5], ["Ti", "2c", 0.5, 0, 0.5], ["O", "2b", 0.5, 0, 0], ["O", "4f", 0.25, 0.25, 0.5], ["O", "4i", 0, 0.1738, 0], ["O", "8q", 0.2375, 0.4135, 0.5]], "relaxed_in": "r²SCAN+U (U = 1 eV on Cr and 1.4 eV on Ti)", "starting_structure": "a calculated one from the Materials Project"}, "values": {"anisotropy_constant_MJ_per_m3": 0.015, "anisotropy_energy_meV_per_magnetic_atom": 0.0085, "easy_axis": "b", "hard_axis": "a", "direction_is_clear_of_the_known_error": false, "orbital_moments_μB": {"spins along b": {"Cr": -0.022}, "spins along c": {"Cr": -0.022}}}, "ground_state": {"method": "r²SCAN+U", "program": "dft", "energy_above_hull_meV_per_atom": 19, "magnetic_order": "antiferromagnetic"}, "notes_on_the_results": {"notes": ["In the calculated order, spins are opposed in all of the Cr–Cr pairs at 3.91 Å and in 1/5 at 5.53 Å. The real crystal's pattern can be another.", "The easiest direction comes out as b. Spins along c cost 0.0085 meV per magnetic atom more, and along a, the hardest, 0.0120. The barrier between the first two is K = 0.0151 MJ/m³. K is less than semilocal functionals usually miss by in an insulator, so which direction is easier isn't settled.", "In meV per magnetic atom, the energy along c less that along b is made of +0.0023 from spin–orbit coupling in second variation and +0.0062 from the dipolar fields between the atoms (without a sample's shape). Half the change in each element's spin–orbit energy is Ba +0.0010, La −0.0037, Cr +0.0054, Ti −0.0015, O +0.0010. That splits what two elements cause together equally between them, and would add up to the first part if second order were exact.", "Orbital moments are means over a site's atoms, projected on orthogonalised (Löwdin) atomic orbitals, in second variation, and positive where parallel to the atom's spin.", "The elements' parts nearly cancel, so second variation may be far off a self-consistent result.", "The dipolar part is summed over the spin density of the run without spin–orbit coupling. It leaves out each atom's field on itself, taking an atom to be all the points that lie nearest to it. With touching spheres as the atoms, it would be +0.0077 meV per magnetic atom, in place of +0.0062.", "In its projected form, r²SCAN sees the spin density only along the direction that is being tested, so a tilt of the spins away from that direction has no exchange field.", "The finest k-mesh has 288 points, with a smearing of 0.05 eV. The directions are compared by their free energies at that smearing. The PAW data and the cutoff, of 594 eV, are the defaults of the DFT code."]}, "run_times": {"this_property": ["r²SCAN single point (30 atoms, 36 k-points, spin-polarised): 20 s on 8 vCPUs (Intel Xeon).", "NumPy and SciPy, dipolar sum over the spin density: 17 s on 8 vCPUs (Intel Xeon).", "r²SCAN single point with force-theorem magnetic anisotropy, continued from the converged state, 2 runs (30 atoms, 36 k-points, spin-polarised): 55 s and 2.9 min (288-point k-mesh for the non-self-consistent bands) on 8 vCPUs (Intel Xeon).", "Together these used 35 vCPU-minutes."]}}